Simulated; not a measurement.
{"formula": "V6NiRu", "space_group": "Pm-3", "property": "optical response and colour of a metal", "method": {"name": "r²SCAN", "program": "dft", "known_error": "In our tests on 21 metals, its reflectance near 633 nm missed the measured one by 4 percentage points in the median, but by 19 to 28 in copper, TiN and AuAl₂, and in an earlier test by 38 in VN."}, "notes": ["The spectrum is that of independent particles, without local fields or spin–orbit coupling. The free electrons' damping isn't calculated, but taken as 0.1 eV. The transitions between bands are smeared by 0.1 eV, and their lifetimes, which would smooth peaks and dips, are left out.", "A reflectance is a flat surface's at normal incidence, and the colour is that of its mirror reflection in daylight. They and ε are means over polarisations. The film is free-standing and has that mean ε, and the sunlight is AM1.5G. The sphere is far smaller than the wavelength, and a value for a range is a mean over photon energy.", "The lowest plasmon is taken as the first energy at which ε₁ rises through zero with an ε₂ under 2, or under 5 if that zero is sharp. The strongest peak of energy loss can lie far higher. Over 8 eV ε₁ often grazes zero, so the plasmon can be many eV wide, and another zero could have counted. Its energy hasn't been tested against measurement."], "values": {"unscreened_plasma_energy_of_free_electrons_eV": 3.23, "lowest_plasmon_eV": 11.2, "interband_onset_eV": null, "reflectance_percent": {"450 nm": 62, "550 nm": 64, "633 nm": 68, "650 nm": 68}, "permittivity_at_633_nm": {"ε1": -11, "ε2": 35}, "interband_ε2": {"0.5 eV": 112, "0.75 eV": 67, "1 eV": 71, "1.25 eV": 72, "1.5 eV": 56, "2 eV": 34, "3 eV": 20, "5 eV": 9.9}, "plasmonic_quality_−ε1/ε2_at_633_nm": 0.3, "colour_CIELAB": {"L*": 84, "a*": 1, "b*": 3, "C*": 3}, "sunlight_absorbed_by_an_opaque_piece_percent": 32, "daylight_through_a_10_nm_film_percent": 13, "absorption_of_a_small_sphere_in_water_um2_per_um3": {"400 to 700 nm": 10, "700 to 1350 nm": 2.3}, "mean_interband_ε2_from_800_to_2500_nm": 72}, "structure": {"cell": {"a": 4.694}, "sites": [["V", "6f", 0.2481, 0, 0.5], ["Ni", "1a", 0, 0, 0], ["Ru", "1b", 0.5, 0.5, 0.5]], "relaxed_in": "r²SCAN", "starting_structure": "a calculated one, made by putting other elements into a structure from the Materials Project or the Crystallography Open Database and relaxing it with the learned potential PET-OMat"}, "ground_state": {"method": "r²SCAN", "program": "dft", "energy_above_hull_meV_per_atom": 24, "magnetic_order": "none"}, "notes_on_the_results": {"notes": ["The mean ε₁ first rises through zero at 0.28 eV, but with an ε₂ of 211 that is too damped to count as a plasmon. The lowest zero that is sharp, or has little loss, is the plasmon at 11.20 eV.", "The mean ε₂ of the transitions between bands is already over 1 at 0.3 eV, the lowest energy that is looked at, so no onset is given. A clear window, in which it stays under 1 just above the plasmon, is looked for only where the plasmon lies under 5 eV.", "The absorption of a small sphere of it in water has no strong, clear peak between 0.5 and 5 eV, but rises to 48 μm² per μm³ by 5 eV. The sphere's plasmon needs ε₁ near −3.5 and a small ε₂."]}, "run_times": {"this_property": ["r²SCAN single point with independent-particle optics (8 atoms, 9×9×9 k-mesh, 131 bands, k·p interpolation between the k-points): 50 s on 4 vCPUs (AMD EPYC)."]}}